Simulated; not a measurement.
{"formula": "Nd5Ga3", "space_group": "I4/mcm", "property": "surface energy and work function", "of": {"face": "(0 0 1)", "terminations": ["Ga, with 2 Nd at 1.48 Å beneath it as cut", "2 Nd, with NdGa2 at 2.17 Å beneath it as cut"]}, "method": {"name": "r²SCAN on a slab", "program": "our DFT code", "known_error": "In our r²SCAN tests on four faces of Fe and Ni, work functions were 0.25 to 1.0 eV too low, and Fe's mean surface energy matched measurement; other magnets' are untested."}, "notes": ["The slab was started in the crystal's magnetic order, and no other was tried at the face.", "The surface stress is rough: in our test on one face of a metal, it went from 0.8 to 1.9 N/m with the mesh and the thickness.", "The cut breaks 19.3 Nd–Nd (3.40 to 4.04 Å) and 16.1 Nd–Ga (3.26 to 3.65 Å) bonds per nm², for the two new faces together.", "The slab's two sides differ, so its energy and stress are their means, and any pair of numbers is in the order of the terminations.", "The slab is bare and stoichiometric. A learned potential (PET-OMat) chose its cut and starting positions, from which r²SCAN relaxed it, with its middle held. A reconstruction may have been missed, and no other thickness was tried.", "The remaining notes are on the crystal's structure and ground state.", "Nd is calculated as trivalent, with its 4f electrons held in the core, so their moment and levels are left out. Its PAW file is pslibrary's, regenerated with an added f projector that was set by agreement with VASP."], "caution": "Some of these results are doubtful; see the notes after them.", "structure": {"cell": {"a": 7.877, "c": 14.591}, "sites": [["Nd", "4c", 0, 0, 0], ["Nd", "16l", 0.1747, 0.6747, 0.1486], ["Ga", "4a", 0, 0, 0.25], ["Ga", "8h", 0.3839, 0.8839, 0]], "relaxed_in": "r²SCAN", "starting_structure": "a calculated one from the Materials Project", "slab": {"atoms": 32, "thickness_A": 14.6, "surface_cell": {"a": 7.88, "b": 7.88, "gamma": 90.0}}}, "values": {"mean_surface_energy_J_per_m2": 0.92, "work_function_eV": [4.02, 3.08], "mean_tensile_surface_stress_averaged_over_directions_N_per_m": 0.0, "outer_atoms_move_out_from_slab_middle_A": [{"Ga": -0.6}, {"Nd": -0.11}]}, "ground_state": {"method": "r²SCAN", "program": "our DFT code", "energy_above_hull_meV_per_atom": 14, "magnetic_order_without_4f_moments": "ferromagnetic", "kind_of_order_is_decided_in_this_method": false}, "notes_on_the_results": {"notes": ["Those differ slightly, which adds to the error of any difference between the runs, and can by itself fail a check.", "Relaxed in a learned potential, the crystal itself gains a little by distorting, which may have lowered this surface energy by up to 0.04 J/m².", "Another cut of this face gives 0.9 J/m².", "The remaining notes are on the crystal's structure and ground state.", "The crystal lies 14 meV per atom above another structure of this formula, one built by analogy with a form of Pr₅Ga₃, in space group P4/ncc.", "The magnetic order is undecided, since the lowest states are too close to rank with confidence. DFT often gives a metal weak moments, outside its 4f shells, that the real one lacks, so this one's may not be real. In the real crystal, ordered 4f spins can induce such weak moments, and set their order."]}, "run_times": {"this_property": ["The learned potential PET-OMat, first guess at the structure, which DFT may not use (16 atoms): 7 s on 4 vCPUs (AMD EPYC).", "The learned potential PET-OMat, screening and relaxations of candidate slabs, 3 runs (at most 96 atoms): from 85 s (1 face) to 3.6 min (13 faces) on 16 vCPUs, summing to 6.6 min.", "Our DFT code, r²SCAN relaxation in a fixed cell, with its SCF unconverged (32 atoms, 25 k-points, spin-polarised, cell with vacuum): 9.1 min on 16 vCPUs (AMD EPYC).", "Our DFT code, r²SCAN relaxation in a fixed cell (32 atoms, 25 k-points, spin-polarised, cell with vacuum, 5 steps): 53 min on 32 vCPUs (AMD EPYC).", "Our DFT code, r²SCAN single point (32 atoms, 49 k-points, spin-polarised, cell with vacuum): 10 min on 16 vCPUs (AMD EPYC).", "Our DFT code, r²SCAN single point, 10 runs (spin-polarised): from 3.2 min (16 atoms, 441 k-points) to 16 min (64 atoms, 18 k-points, cell with vacuum) on 16 vCPUs (AMD EPYC), summing to 82 min.", "Our DFT code, r²SCAN relaxation in a fixed cell, 6 runs (spin-polarised, cell with vacuum): from 1.8 min (32 atoms, 25 k-points, 6 steps) to 14 min (64 atoms, 12 k-points, 7 steps) on 16 vCPUs (AMD EPYC), summing to 40 min.", "Together these used 68 vCPU-hours.", "These runs were for 6 cuts of its faces together."]}}